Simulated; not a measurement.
{"material": "amorphous Hf₅₄Al₄₆ oxide", "nominal_atomic_percent": {"Al": 16.61, "Hf": 19.49, "O": 63.9}, "how_its_cells_were_made": "The learned potential PET-MAD-S 1.6 cooled 6 melts of about 97 atoms (starting temperature 4100 to 4400 K) at 90 to 98 K/ps, with its pressure corrected to DFT's, to 45% of their starting temperature, and then to 300 K in a few ps. VASP, in r²SCAN+rVV10 without spin, then relaxed each glass's atoms and volume at 0 K. Springs kept the hot anions from pairing. So fast a quench leaves more disorder than a real glass has, and the composition may really crystallise or unmix.", "cell": "Number 3 of 6. One cell's values scatter about the glass's.", "atoms_in_the_cell": {"Al": 16, "Hf": 19, "O": 62}, "structure": {"method": "A learned potential's quench, last relaxed in r²SCAN+rVV10 by our DFT code.", "cubic_cell_side_angstrom": 10.497, "positions_angstrom": {"Al": [[8.44, 1.19, 5.43], [10.48, 6.16, 7.98], [1.1, 2.7, 1.63], [4.43, 1.46, 9.83], [5.99, 3.04, 4.3], [5.58, 8.44, 1.07], [2.57, 7.54, 1.76], [9.35, 1.03, 2.36], [3.31, 9.01, 9.65], [0.46, 4.13, 5.61], [1.48, 10.1, 1.67], [4.58, 7.6, 3.87], [6.62, 6.52, 5.7], [8.4, 8.93, 5.16], [2.67, 6.54, 7.75], [3.76, 1.56, 2.54]], "Hf": [[2.93, 10.35, 7.04], [8.33, 3.55, 6.99], [0.92, 1.3, 9.17], [9.35, 4.15, 3.28], [0.77, 5.42, 0.25], [5.72, 5.04, 8.19], [6.01, 8.31, 7.94], [9.57, 9.57, 7.88], [9.51, 8.03, 2.57], [6.14, 1.11, 7.14], [7.67, 0.01, 10.33], [6.35, 10.35, 3.57], [3.48, 3.1, 7.08], [8.71, 3.45, 10.27], [3.76, 4.07, 0.57], [8.31, 6.84, 10.27], [1.37, 7.73, 4.89], [6.61, 5.51, 2.33], [3.1, 4.58, 3.93]], "O": [[9.59, 0.27, 9.48], [10.24, 10.0, 2.18], [10.03, 4.79, 6.94], [4.59, 3.9, 4.97], [6.9, 6.68, 8.88], [1.95, 1.75, 7.43], [7.17, 5.04, 6.38], [3.63, 2.87, 9.19], [4.39, 2.1, 0.97], [1.02, 10.03, 8.06], [8.58, 6.04, 3.07], [7.48, 3.86, 8.8], [5.25, 1.63, 3.5], [10.12, 4.02, 1.34], [6.23, 10.05, 1.47], [1.27, 8.06, 2.82], [8.43, 1.64, 0.9], [5.02, 9.17, 4.32], [9.54, 3.03, 5.22], [2.19, 9.33, 5.52], [7.52, 7.91, 6.27], [9.61, 7.65, 8.4], [2.47, 5.85, 1.33], [9.89, 7.94, 4.63], [4.96, 9.88, 7.37], [5.28, 6.79, 6.84], [2.15, 3.82, 5.63], [7.53, 9.57, 8.46], [7.02, 10.43, 5.56], [1.28, 6.67, 6.61], [10.12, 6.88, 1.02], [3.66, 5.11, 7.62], [4.28, 7.82, 2.11], [10.15, 2.81, 9.05], [7.84, 8.87, 3.47], [2.6, 3.0, 2.68], [9.46, 10.17, 5.91], [5.02, 8.59, 9.92], [4.19, 1.35, 6.28], [5.96, 6.52, 4.08], [3.12, 6.64, 4.27], [0.56, 4.99, 4.04], [3.12, 8.2, 8.12], [2.84, 0.14, 2.58], [4.7, 4.66, 2.39], [3.23, 0.24, 9.32], [6.08, 1.06, 9.33], [6.71, 7.15, 1.2], [7.73, 4.95, 0.73], [8.44, 8.77, 0.49], [5.52, 3.11, 7.51], [1.79, 3.64, 0.25], [8.2, 1.0, 3.64], [7.01, 2.45, 5.58], [9.6, 5.35, 9.48], [5.0, 5.13, 10.05], [1.5, 6.08, 9.01], [10.45, 2.26, 2.89], [1.19, 1.14, 0.71], [2.21, 8.79, 0.53], [7.28, 3.8, 3.32], [8.28, 1.52, 7.29]]}}, "density": {"method": "The volume that VASP's r²SCAN+rVV10 gave after the learned potential's quench.", "known_error": "It was 4% from the measured density (root mean square) in 45 oxide glasses and dense films.", "g_per_cm3": 6.91}, "thermal_conductivity": {"method": "Calculated by the harmonic theory of Allen and Feldman, in r²SCAN+rVV10 without spin, by our plane-wave PAW DFT code. That relaxed the cell's atoms again at its volume, to 0.003 eV/Å, and found its force constants by perturbation theory, at 500 eV and Γ. They were interpolated to 4×4×4 wavevectors, with the long-ranged forces of the Born charges. A mode's diffusivity sums its couplings to the others by the heat flux, and we gave that sum's delta function a Gaussian's standard deviation of 1.3 meV, which is four spacings of the lower half of the modes. The modes have Bose–Einstein statistics, and the structure is frozen at every temperature. Anharmonicity, the long free paths of sound waves, any electrons' heat and a film's interfaces are left out.", "known_error": "It usually reads low, and it failed its check on films. For about 55 bulk oxide glasses at room temperature, it gave a median 0.8 of the measured value, and 0.65 to 1.1 for eight in ten. About a quarter of those were measured as diffusivities, which we multiplied by our own heat capacities. For 19 oxide and nitride films the median was 0.8 too, but that range was 0.5 to 1.6, and it predicted the changes between one laboratory's films no better than assuming none. In–Zn and In–Ga–Zn oxides read 0.45 to 0.75, and no oxide of Hf or Zr could be checked. Other temperatures are nearly unchecked, and the cold values can be much lower still, as Si₃N₄'s was at 100 K.", "at_300_k_w_per_m_k": 0.84, "along_x_y_and_z_at_300_k_w_per_m_k": [0.865, 0.892, 0.763], "by_temperature_w_per_m_k": {"100 K": 0.374, "150 K": 0.538, "200 K": 0.668, "250 K": 0.767, "300 K": 0.84, "400 K": 0.935, "500 K": 0.99, "600 K": 1.02}}, "dielectric_response": {"method": "Perturbation theory in r²SCAN+rVV10 by our DFT code, on a shifted 2×2×2 mesh, with the ions' part from the harmonic modes at Γ. One soft mode can dominate that part in a cell.", "known_error": "These weren't themselves checked against measurements. In 356 oxide cells both constants were a median 2% above those of a method in VASP, whose static constant erred by about 25% against measured oxides. That one was 1.6 to 1.8 times too high for five of nine films with much La or Zr, and only 0.4 to 0.6 of the four highest measured constants, those of Nb₂O₅, SrTa₂O₆, LaLuO₃ and a bismuth borate.", "electronic_dielectric_constant": 3.68, "static_dielectric_constant": 14.4, "mean_born_charges_e": {"Al": 2.87, "Hf": 4.82, "O": -2.22}}, "run_times": ["r²SCAN+rVV10 relaxation, perturbation theory with a field and Allen–Feldman sums in our DFT code (97 atoms): 580 s on 16 vCPUs (AMD EPYC)."]}